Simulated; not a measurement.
{"formula": "CuHg(SeO3)2", "space_group": "P2_1/c", "property": "relaxed structure and ground state", "method": {"name": "optB88-vdW", "program": "VASP 6.6.1", "in_general": "The crystal is relaxed with density functional theory in VASP, a plane-wave PAW code, using optB88-vdW, a nonlocal van der Waals functional, with spin. DFT starts from a learned potential's guess (PET-MAD or PET-OMat) where that lies near the starting structure, and from the starting structure too where the guess goes far. A few collinear magnetic orders are tried wherever a moment survives, and the relaxation keeps the starting symmetry unless such an order lowers it. All this is at 0 K, for perfectly ordered crystals, without zero-point energy, spin–orbit coupling or a Hubbard U. VASP gives the energies, forces and stresses, and our own optimiser moves the atoms and the cell, with the stress corrected for the finite cutoff."}, "structure": {"cell": {"a": 7.681, "b": 10.467, "c": 7.441, "beta": 94.22}, "sites": [["Cu", "4e", 0.1853, 0.0842, 0.4843], ["Hg", "4e", 0.2391, 0.0583, 0.0154], ["Se", "4e", 0.0689, 0.7224, 0.7421], ["Se", "4e", 0.4491, 0.6103, 0.1853], ["O", "4e", 0.0391, 0.6189, 0.9189], ["O", "4e", 0.0516, 0.6174, 0.5583], ["O", "4e", 0.139, 0.2097, 0.2876], ["O", "4e", 0.2867, 0.0062, 0.7091], ["O", "4e", 0.3692, 0.0126, 0.3438], ["O", "4e", 0.4949, 0.6463, 0.4106]], "relaxed_in": "optB88-vdW", "starting_structure": "a measured one from the Crystallography Open Database", "before_relaxation": {"space_group": "P2_1/c", "cell": {"a": 7.583, "b": 10.367, "c": 7.413, "beta": 95.01}, "sites": [["Cu", "4e", 0.1831, 0.082, 0.4806], ["Hg", "4e", 0.2398, 0.055, 0.0091], ["Se", "4e", 0.0682, 0.7185, 0.7444], ["Se", "4e", 0.4515, 0.6086, 0.1905], ["O", "4e", 0.0391, 0.6163, 0.9184], ["O", "4e", 0.0493, 0.6152, 0.5646], ["O", "4e", 0.1355, 0.2121, 0.2869], ["O", "4e", 0.293, 0.0078, 0.7077], ["O", "4e", 0.3685, 0.0153, 0.3411], ["O", "4e", 0.4971, 0.6423, 0.4134]]}}, "values": {"volume_Å3_per_atom": 14.92, "density_g_per_cm3": 5.77, "formation_energy_eV_per_atom": -0.756, "band_gap_eV": 0.87, "least_direct_gap_eV": 0.87, "magnetic_order": "antiferromagnetic", "net_spin_moment_μB_per_formula_unit": 0.0, "largest_atomic_spin_moment_μB": 0.58}, "measured": ["Measured at an unlisted temperature: a = 7.583 Å, b = 10.367 Å, c = 7.413 Å and β = 95.01° (Cao et al., Dalton Transactions, 2015; COD 7035128). The relaxed volume is 2.8% larger. In the measured cell, the relaxed fractional coordinates put every atom within 0.06 Å of its measured place."], "notes_on_the_results": {"notes": ["Relaxed CuHg(SeO₃)₂: space group P2_1/c, 40 atoms in the primitive cell, 14.92 Å³ per atom, 5.77 g/cm³", "Neighbours: Cu has 5 O (4 at 1.95 to 1.98 and 1 at 2.44 Å). Hg has 6 O at 2.27 to 2.73 Å [2 more O at 3.03 to 3.05 Å]. Se1 and Se2 have 3 O at 1.73 to 1.76 Å [SeO₃ trigonal pyramid]. O1 has 1 Se at 1.73 Å and 2 Cu at 1.95 and 2.44 Å. O2 has 1 Se at 1.75 Å and 2 Hg at 2.34 and 2.37 Å. O3 and O5 have 1 Se at 1.75 to 1.76 Å, 1 Cu at 1.97 to 1.98 Å (Se–O–Cu 117 to 118°) and 1 Hg at 2.62 to 2.73 Å. O4 has 1 Se at 1.76 Å, 1 Cu at 1.97 Å (Se–O–Cu 116°) and 1 Hg at 2.40 Å. O6 has 1 Se at 1.73 Å and 1 Hg at 2.27 Å (Se–O–Hg 105°). The shortest Cu–Cu distance is 3.37 Å, Cu–Hg 3.55 Å and Hg–Hg 3.86 Å.", "Formation energy: −0.756 eV per atom, from fcc Cu (space group Fm-3m), β-Hg (space group I4/mmm; optB88-vdW puts this form 26 meV per atom lower than α-Hg), trigonal Se (space group P3_121) and O₂ molecules.", "Magnetism: antiferromagnetic, with no net moment. Spins are opposed in all of the Cu–Cu pairs at 3.37 Å. The spins form alternating (100) layers, 2.8 to 4.8 Å apart. The moments within atomic spheres, whose radii are about 0.4 of each atom's shortest bond and so grow with it, are Cu ±0.58, O1 ±0.08, O3 ±0.08, O4 ±0.06, O5 ±0.08 μB.", "This is the lowest state found from 13 collinear starts. On the structure relaxed from parallel spins, rougher runs with fewer k-points give the states these energies in meV per Cu, by the share of Cu–Cu pairs that are opposed: all at 3.37 Å, half at 5.09 Å and all at 5.14 Å, −5.1; none at 3.37 Å, half at 5.09 Å and all at 5.14 Å, −4.3; none at 3.37 Å, none at 5.09 Å and all at 5.14 Å, −3.5; none at 3.37 Å, half at 5.09 Å and none at 5.14 Å, −3.5; this order (all at 3.37 Å, none at 5.09 Å and all at 5.14 Å), −1.4; parallel, 0. With the full k-points, and relaxed only where that promised a gain, this state lies 1.4 meV per Cu below parallel spins. Relaxing this order promised next to no gain, so its structure is the one to which the parallel start relaxed. The order that is lowest in the list ends 1.0 meV per Cu above this one. The list leaves out further states, from −0.6 up.", "Band gap (optB88-vdW): 0.87 eV, direct, at the zone-boundary point k = (0.5, 0.5, 0). Here k is in the reciprocal axes of the conventional cell."]}, "run_times": {"this_calculation": ["The learned potential PET-MAD, first guess at the structure, which DFT may not use (40 atoms): 31 s on 4 vCPUs (AMD EPYC).", "VASP, optB88-vdW single point, 23 runs: from 2.6 min (40 atoms, 16 k-points, light settings) to 48 min (80 atoms, 16 k-points, spin-polarised) on 32 vCPUs, summing to 6.2 h.", "The learned potential PET-OMat, finite-difference Hessian to precondition DFT's relaxation (40 atoms): 12 s on 4 vCPUs (Intel Xeon).", "VASP, optB88-vdW relaxation (40 atoms, 3×3×3 k-mesh, spin-polarised, 4 steps): 34 min on 32 vCPUs (AMD EPYC).", "VASP, optB88-vdW single point with band energies (40 atoms, 32 k-points, bands at 128 k-points, spin-polarised): 50 min on 32 vCPUs (AMD EPYC).", "Together these used 242 vCPU-hours."]}}